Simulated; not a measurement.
{"formula": "CaPdAu2", "space_group": "R-3m", "property": "plasma frequency and Fermi velocity", "method": {"name": "r²SCAN", "program": "The DFT code and BoltzTraP2 26.3.1", "known_error": "In our tests on 28 metals, its plasma frequencies missed the measured ones by 13% in the median and were mostly too high, most of all in the magnets Fe and FeSn, at 1.7 and 2.6 times the measured."}, "notes": ["BoltzTraP2 interpolated the bands from 663 irreducible k-points. The sums over the Fermi surface are at 300 K, without spin–orbit coupling. The plasma frequency is Drude's, unscreened. All electrons are taken to have one mean free path λ, which isn't calculated. Correlations that make electrons heavier are left out."], "values": {"plasma_frequency_eV": 4.57, "rms_fermi_velocity_1e5_m_per_s": 7.32, "resistivity_times_mean_free_path_1e-16_ohm_m2": 18.4, "lowest_plasma_frequency_eV": 3.98, "highest_plasma_frequency_eV": 4.83, "resistivity_times_mean_free_path_along_best_axis_1e-16_ohm_m2": 17.6, "resistivity_times_mean_free_path_along_worst_axis_1e-16_ohm_m2": 20.3}, "structure": {"cell": {"a": 5.529, "c": 27.11}, "sites": [["Ca", "3a", 0, 0, 0], ["Ca", "6c", 0, 0, 0.1414], ["Pd", "3b", 0, 0, 0.5], ["Pd", "6c", 0, 0, 0.3331], ["Au", "18h", 0.1652, 0.8348, 0.2491]], "relaxed_in": "r²SCAN", "starting_structure": "a calculated one from the Alexandria database"}, "ground_state": {"method": "r²SCAN", "program": "dft", "energy_above_hull_meV_per_atom": 27, "magnetic_order": "none"}, "notes_on_the_results": {"notes": ["The plasma frequency is 4.83 eV in the ab plane and 3.98 along c, with a root mean square of 4.57. On their own k-mesh, these sums have 0.30 states per eV and atom at the Fermi level.", "The resistivity times λ is 17.6 × 10⁻¹⁶ Ω m² in the ab plane and 20.3 along c, with a harmonic mean of 18.4."]}, "run_times": {"this_property": ["r²SCAN single point with band energies (12 atoms, 196 k-points, bands at 42 k-points): 24 s on 4 vCPUs (AMD EPYC).", "r²SCAN single point with band energies, 6 runs (12 atoms, 196 k-points): from 9 s (bands at 98 k-points) to 37 s (bands at 663 k-points) on 16 vCPUs (AMD EPYC), summing to 2.4 min.", "BoltzTraP2, band interpolation and Boltzmann transport, 4 runs (12 atoms, 5 bands): from 5 s (42 irreducible k-points) to 9 s (663 irreducible k-points) on 4 vCPUs, summing to 27 s.", "Together these used 42 vCPU-minutes."]}}